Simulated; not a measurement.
{"film": "MoSi2", "face": "tetragonal MoSi₂(110)", "precursor": "Mo((CH3)3CN)2(N(CH3)2)2", "co_reactants": ["SiH3Cl"], "about": "A calculated cycle of thermal atomic layer deposition (ALD), in growth on one face of the film itself, so it says nothing of nucleation on another material. Its values are calculated, and use a measurement only where they say so. The precursor and the process may never have been tried, and volatility wasn't calculated. * marks an adsorbed species, (g) a gas and (s) a solid. Formulas show which atoms are joined, and no multiple bonds.", "caveat": "In rev-vdW-DF2's tests of this slab with Cl, CO and an adatom, a finer k-mesh than the energies' moved an energy of adsorption by up to 0.005 eV (0.2%), a wider cell (where the site was the same) by 0.007 eV (0.3%), and more held layers by 0.04 eV (2.1%), where the percentages are of those energies' mean size. The film is taken to be this form of the crystal, though it may grow in another, or be amorphous.", "series": ["Thermal ALD on tetragonal MoSi₂(110) with SiH3Cl, in which the metal's precursor changes", "Thermal ALD on tetragonal MoSi₂(110) from Mo((CH3)3CN)2(N(CH3)2)2, in which the co-reactant changes", "Thermal ALD from Mo((CH3)3CN)2(N(CH3)2)2 and SiH3Cl, in which the film or its face changes"], "conditions": "Mo((CH3)3CN)2(N(CH3)2)2 at 10 Pa for 2 s, then SiH3Cl at 100 Pa for 10 s, each followed by 5 s in vacuum.", "method": {"slab": "The slab was cut from the crystal at rev-vdW-DF2's lattice (a = 3.215, c = 7.867 Å), and is 6.8 Å thick, with its lowest 50% of atoms held and Mo and Si outermost. In rev-vdW-DF2 its surface energy is 8% above that of the lowest face that was tried, (112), at chemical potentials midway between those of the film's equilibria with its two neighbouring solids.", "dft": "Plane-wave PAW DFT in our DFT code. Each adsorbed fragment and each step was calculated alone on a slab about 11 to 14 Å wide. Learned potentials proposed poses and paths, and rev-vdW-DF2 gave the structures and the adsorbates' harmonic vibrations. r²SCAN+rVV10, optB88-vdW and RPBE are single points on those. optB88-vdW is close kin to rev-vdW-DF2, so their agreement shows little. RPBE has no dispersion, and can leave a molecule unbound on those structures, which acts as a false barrier to its landing, so its kinetics means little for bulky precursors.", "network": "The steps were listed by rule: the loss of each ligand, the scissions of small fragments, chosen transfers of H and of ligands, and the ways to volatile products. A step outside that list may be faster. A metal complex or silane that any of our cycles doses is taken only in the pose in which it lands, even where a step makes it on the face. Some have a form that is lower by 0.2 to about 2 eV, so such a step can be far too slow. A larger ligand breaks down only by the one or two routes that a rough search with the learned potential PET-MAD found easiest, and takes H in one order. That choice matters: for one Ru precursor, adding other cycles' carbon fragments cut the growth 7 to 600 times, and the precursor's own deposition thousands of times.", "rates": "Harmonic transition-state theory, on the adsorbates' own modes less a saddle's lowest, with those under 50 cm⁻¹ raised to that, and ideal gases with their full entropy. There's no tunnelling, and equivalent paths count once. Diffusion and a molecule's landing in its adsorbed state are assumed to have no barrier. An atom joins or leaves a solid, with no barrier, as a bare adatom. On a flat face a lone one usually lies well above the solid, so the last ligand may leave more easily at a real step or island. A metal atom can also do so with one of the face's O, as at a kink, and in a further run with one halogen. Either can give etching, which may or may not be real. Where DFT's layers of a compound film's own elements, or of Al or Zn, gather into islands, atoms also pass straight between those and the solids, which can speed etching as well as growth, though a step's values are a lone adatom's. Other atoms first have to leave theirs.", "simulation": "Our own mean-field rate equations, with 15 sites a nm² and nothing fitted to measurements, ran from the clean face for up to 100 cycles. Residues can go on building up for thousands, so even a growth that isn't marked as still changing may later fall, or stop. By-products never return, one with a metal, Si or B but no C or H leaves no faster than its vapour pressure in that functional allows (where it isn't also a reactant, and the calculated solids and 100 Pa of O2 can make it up; RPBE's is often many powers of ten above the others', and can give false etching), and the face keeps its structure. In a cycle, residues stay on top and block the face, and a solid that their chemical potentials favour is only noted. The precursor was also run by itself, on the steps that all its cycles on this face share, and once more with its metal's carbides, nitrides, oxides and phosphides free to grow and one atomic layer of the film within reach. Any carbon of its own can also become graphite, with no barrier, in a third such run, and in no other. In those three its own O, and its N except on a nitride, are crowded as its other fragments are. No other solid has a surface of its own, so the model can miss the growth of an oxide that ends a real window. The cycles ended sooner only where they repeated exactly, or were very slow to integrate. Any others are marked as still changing if their deposit varied by over 5% plus 0.005 atoms a nm² in the last 30, unless they swing. A swing's mean can depend on the time steps. The metal and each calculated compound of the film's two elements can grow, with no barrier to nucleation or to mixing, though a bare metal atom reaches a compound only through its pure solid, and one atomic layer of the earlier film can react in each cycle, or in the whole of a reactant's run by itself. Many windows rest on that depth. Si or B that nothing takes up stays adsorbed, so its dose limits itself by assumption. Bare foreign adatoms that are under 1e-20 a site name no solid, unless the face also holds islands of them, or bare carbon chains.", "crowding": "A fragment's binding weakens as in DFT's layers of it, or of one with the same two or more atoms other than H, and steeply beyond the densest, which a small cell can make too sharp for a large ligand. Any other, and NH3, is raised by the layer's spreading pressure times its van der Waals footprint, and if it's volatile by at most its binding. Any attraction in DFT's layers is left out, unless single atoms gather into islands. A gas with a calculated vapour pressure counts as volatile above 1e-4 Pa, a sharp switch that can itself start or stop the growth. Only this cycle's own layers lend their curves, so another cycle on this face may crowd the same fragment differently. A molecule that may lie on top of the layer takes almost no room, so one that evaporates slowly can pile up past a layer. A metal complex's saddle is raised as its reactants are, and any other by the mean of its two sides. There are no hydrogen bonds between unlike species, so NH3 and H2O are hindered too much. In 5678 of our rev-vdW-DF2 calculations of a fragment or a saddle in a layer of another, made after this rule was chosen, the mean rise was 0.52 eV, and 0.80 eV by this rule, whose mean error was 0.50 eV (77% of the rises' mean size). 40% of those layers were of O, CO, Cl or F, and 75% on pure metals. A full layer can jam, since a step's products need their whole size in it, which can give a false lack of growth. Growth can be very sensitive to those sizes: making one residue 7% smaller cut one cycle's a hundredfold, and giving fragments that differ only in H their own sizes, in place of one, moved some onsets by over 200 K, in several functionals alike. The model also assumes that H crowds only H, that bare metal atoms crowd only each other, that a co-reactant's own O, N, halogen, Si, B, Al or Zn species crowd only each other (but for O beside a halide or oxide precursor), and that all the rest crowd each other. In DFT's layers those groups do crowd each other. The assumption stands in for a real layer's defects and for reactions on top of it, so the groups' amounts can add up to more than a real face holds. One further run has a single group. Where a layer was calculated in two cells, and its lone fragment binds more strongly in the wider one than in the narrower, that gain is left out, as is any smaller repulsion."}, "checks_against_measurements": ["This model missed our pass mark against published processes (70% of each outcome right, and temperatures within 50 K, better than guessing their median and 75% in order). So did an earlier version, whose cases guided its changes. It ran at its own doses, on flat faces, and is fitted to no case, but wasn't built blind to any. Growth counted, self-limited or not, at any temperature that the paper tried, unless one foreign solid stayed favoured. The figures are rev-vdW-DF2's. Its new cases are too few for a pass. Of 6 processes that grew the metal, it grew it in 3, but all of those are just old cases with one more dose. In 6 that grew an oxide or a nitride, it grew no metal, but nothing else either. For 7 precursors, its temperatures of decomposition were a mean 219 K from the published ones (42% of the absolute temperature; +162 K with its sign), or 120 K (23%; +40 K) if their carbon can become graphite, against 85 K for guessing their median. Many of the published ones are only upper bounds, and one is disputed. On the old cases, which are no test of the changes, it grew the metal in 19 of the 24 that did (RPBE in 4, and rev-vdW-DF2 in 2 if every adsorbate crowds every other), and wrongly in 3 of the 11 that didn't. It was off by 78 K (16%; +58 K) in 18 lowest reported temperatures of growth, against 47 K for guessing, and by 267 K (50%; +255 K) in 8 of decomposition, or 126 K (24%; +37 K) with graphite, against 86 K. Temperatures outside 50 to 650 °C count as those ends, and without graphite 9 of the 15 precursors didn't decompose below 650 °C. Most of the processes that grew the metal burn the ligands of Ru, Rh or Ir, and none confirms the model's growth from a chloride, or of a silicide or an aluminide.", "The model also missed our pass mark on published processes for Co, Cu, Ni, Pt, W and four nitrides, with no silicide or aluminide among them. They were listed beforehand, but the model was then changed after runs on closely related cycles, and a few weren't calculated. In rev-vdW-DF2 it grew the metal in 13 of 15 that did (7 if every adsorbate crowds every other, and 4 in RPBE), though two of those were only a Cu precursor's own decomposition. The count stayed at 13 until more of nitrogen's steps were added, which made it 14, but that came after these results had been seen, so the gain is no test. It grew the metal in just 2 of 12 more that had been set aside as poorer tests. It grew a conducting nitride in 2 of 10 that did, and only from 450 °C. Of 28 that gave an oxide, another nitride or nothing, it wrongly grew the conductor in 11 (4 with that crowding), and nothing in 14. With O₂ or O₃ as the only co-reactant, all 12 processes of Co, Cu, Ni and W really gave oxides, but it gave the metal in 7. It was off by a mean 122 K (23% of the absolute temperature; +89 K with its sign) in 11 lowest reported temperatures of growth, most of all on the nitrides, against 79 K for guessing their median. In 11 temperatures of decomposition, many only bounds and none on Cu or Ni, it was off by 264 K (51%; +264 K), or 135 K (26%; +84 K) with graphite, against 66 K. Those figures count as 650 °C the 2 that didn't grow below that, and the 7 that didn't decompose (1 with graphite).", "Against the tabulated enthalpies of 26 whole reactions of 12 precursors (halides, carbonyls and RuO₄), for each molecule of precursor, the mean absolute error was 1.57 eV (47% of the mean size) in rev-vdW-DF2, 1.59 (47%) in r²SCAN+rVV10, 1.94 (57%) in optB88-vdW and 1.76 (52%) in RPBE. Every one was too far uphill in every method, so the methods' spread doesn't show this error. VASP repeated three of them in all but RPBE, and was a further 0.05 to 0.36 eV uphill (2% to 13% of the error). In rev-vdW-DF2, 93 differences between them of over 0.3 eV (5.1 on average) were 15% off, and 95% had the right sign. So rev-vdW-DF2 missed our pass mark (0.5 eV and 15%). For 3 that burn two precursors' ligands, the mean absolute error was 5.53 eV (8.9% of the mean size) in rev-vdW-DF2, 4.46 (7.1%) in r²SCAN+rVV10, 5.67 (9.1%) in optB88-vdW and 4.88 (7.8%) in RPBE. So rev-vdW-DF2 missed our pass mark (the same).", "Against 15 barriers of small molecules on Ru, Rh, Ir and NiAl, derived from measurements (three are those of functionals that match molecular beams, one of them RPBE), the mean absolute error was 0.41 eV (46% of the mean size) in rev-vdW-DF2, 0.50 (55%) in r²SCAN+rVV10, 0.35 (39%) in optB88-vdW and 0.16 (18%) in RPBE. On average rev-vdW-DF2 put the 7 from the gas 0.56 eV (77%) too low, the 5 splittings on the surface 0.29 eV (31%) too low and the 3 recombinations 0.28 eV (22%) too high. In rev-vdW-DF2, 29 differences between them of over 0.2 eV (0.87 on average) were 58% off, and 86% had the right sign. So rev-vdW-DF2 missed our pass mark (0.2 eV and 25%, with differences under 50% off and 85% right in sign). RPBE met it. Trends between faces are barely tested. No measured case had a halogen, a precursor or a large ligand, or was on Mo or a silicide.", "Against 9 binding energies of H, O and small molecules on Ru, Rh and Ir, derived from measurements, the mean absolute error was 0.33 eV (29% of the mean size) in rev-vdW-DF2, 0.49 (43%) in r²SCAN+rVV10, 0.33 (29%) in optB88-vdW and 0.29 (25%) in RPBE. In rev-vdW-DF2, all of them were too strong. RPBE's error is mostly that of NH₃ and two alkanes, which it binds too weakly or not at all. In rev-vdW-DF2, 7 differences between them of over 0.2 eV (0.61 on average) were 25% off, and 100% had the right sign. So rev-vdW-DF2 missed our pass mark (0.2 eV and 25%, with differences under 50% off and 85% right in sign). Trends between faces are barely tested. No measured case had a halogen, a precursor or a large ligand, or was on Mo or a compound."], "this_network": {"fragments": 97, "steps": {"with a saddle": 138, "with no saddle on their lowest proposed path": 5, "with an estimated top": 4, "dropped, since a fragment of theirs falls apart by itself": 1}, "layers": 19}, "how_steps_are_given": "Each functional's list is the reaction energy and the barrier (electronic, in eV), and log10 of the rate constant per second at 200, 300 and 400 °C. All are for the bare face, and count from reactants that lie apart, so crowding changes them. A rate is the constant times each reactant's coverage, and a landing's is for one site at its dose's pressure. The bonds and the prefactor are rev-vdW-DF2's, and the prefactor goes with the electronic barrier at 300 °C. The lists of fastest steps rank only scissions, chosen transfers and desorption, and not additions or most other reverse steps, which may be faster.", "cycle": {"simulation": "rev-vdW-DF2's at 400 °C", "outcome": "no growth of MoSi2, with solid SiC favoured", "route": "A closed route for one unit of film, which doesn't run at any useful rate. It's pieced together from the commonest steps in any of that simulation's cycles, with a preference for taking up a co-reactant and for ordinary by-products.", "net": {"reaction": "Mo((CH3)3CN)2(N(CH3)2)2(g) + 8/3 SiH3Cl(g) → MoSi2(s) + 2/3 SiCl4(g) + 2 CH3C(CH2)CH3(g) + 2 CH3NCH2(g) + 6 H2(g) + N2(g)", "electronic energy, and free energy at 200, 300 and 400 °C with each gas at 1 bar, in eV": {"rev-vdW-DF2": [2.07, -3.77, -4.8, -5.84], "r²SCAN+rVV10": [2.42, -3.41, -4.44, -5.49], "optB88-vdW": [2.61, -3.23, -4.26, -5.3], "RPBE": [1.2, -4.63, -5.67, -6.71]}, "agreement": "The functionals agree on the sign at 300 °C, where they differ by up to 1.41 eV, or 29% of its mean size.", "by_other_methods": {"about": "Enthalpy at 298 K, partly from measurement. The gases and the solid's free atoms are in each method, in Gaussians, with rev-vdW-DF2's vibrations. The atoms condense by their elements' measured enthalpies of sublimation (CRC Handbook, 2000), and a compound forms from its elements in rev-vdW-DF2. It has no spin–orbit coupling, whose lowering of a heavy atom would put deposition further downhill. No rate or simulation uses it. Against the tabulated enthalpies of 12 reductions of gaseous halides and oxides by H₂, the mean absolute error was 0.46 eV (20% of the mean size) in ωB97M-V, 0.55 (23%) in ωB97M(2) and 0.35 (15%) in CCSD(T). So ωB97M-V missed our pass mark (0.5 eV and 15%). On the 26 reactions by which the slabs' methods were checked, the mean absolute error was 0.72 eV (21% of the mean size) in ωB97M-V, 0.85 (25%) in ωB97M(2) and 0.32 (9.4%) in CCSD(T). On the 3 that burn ligands, the mean absolute error was 1.68 eV (2.7% of the mean size) in ωB97M-V, 1.68 (2.7%) in ωB97M(2) and 0.32 (2.1%) in CCSD(T) (on the 1 that gave a value). No scored case had Rh or Ir.", "enthalpy_at_25_°C_eV": {"ωB97M-V": -0.16, "ωB97M(2)": 0.7}}}, "doses": [{"dose": "Mo((CH3)3CN)2(N(CH3)2)2", "sum": "Mo((CH3)3CN)2(N(CH3)2)2(g) + 2 Si* → MoSi2(s) + 2 CH3C(CH2)CH3(g) + 2 CH3NCH2(g) + 2 H2(g) + N2(g)", "steps": [{"step": "Mo((CH3)3CN)2(N(CH3)2)2(g) → Mo((CH3)3CN)2(N(CH3)2)2*", "rev-vdW-DF2": [-3.18, 0.0, 3.7, 3.6, 3.6], "r²SCAN+rVV10": [-3.31, 0.0, 3.7, 3.6, 3.6], "optB88-vdW": [-3.28, 0.0, 3.7, 3.6, 3.6], "RPBE": [0.59, 0.59, -14.2, -13.0, -12.1]}, {"step": "Mo((CH3)3CN)2(N(CH3)2)2* → Mo((CH3)3CN)2(CH3NCH2)(N(CH3)2)* + H*", "rev-vdW-DF2": [0.08, 0.38, 9.9, 10.5, 10.9], "r²SCAN+rVV10": [0.14, 0.42, 9.5, 10.1, 10.6], "optB88-vdW": [0.15, 0.38, 10.0, 10.5, 10.9], "RPBE": [0.18, 0.38, 9.9, 10.5, 10.9], "bonds_at_the_saddle": "C–H 1.83 Å", "log10_prefactor": 13.8}, {"step": "Mo((CH3)3CN)2(CH3NCH2)(N(CH3)2)* → Mo((CH3)3CN)2(N(CH3)2)* + CH3NCH2*", "rev-vdW-DF2": [-1.46, 0.41, 8.7, 9.5, 10.0], "r²SCAN+rVV10": [-1.67, 0.39, 9.0, 9.7, 10.2], "optB88-vdW": [-1.41, 0.37, 9.2, 9.9, 10.4], "RPBE": [-1.66, 0.12, 11.9, 12.1, 12.3], "bonds_at_the_saddle": "Mo–N 3.35 Å", "log10_prefactor": 13.1}, {"step": "Mo((CH3)3CN)2(N(CH3)2)* → Mo((CH3)3CN)2* + N(CH3)2*", "rev-vdW-DF2": [-0.13, 0.42, 9.3, 10.0, 10.6], "r²SCAN+rVV10": [-0.07, 0.54, 8.0, 8.9, 9.6], "optB88-vdW": [-0.1, 0.42, 9.3, 10.0, 10.5], "RPBE": [-0.31, 0.58, 7.6, 8.6, 9.3], "bonds_at_the_saddle": "Mo–N 2.97 Å", "log10_prefactor": 13.7}, {"step": "Mo((CH3)3CN)2* → Mo((CH3)3CN)* + (CH3)3CN*", "rev-vdW-DF2": [0.47, 1.35, -1.0, 1.4, 3.1], "r²SCAN+rVV10": [0.37, 1.41, -1.6, 0.9, 2.7], "optB88-vdW": [0.52, 1.39, -1.4, 1.1, 2.9], "RPBE": [0.62, 1.62, -3.9, -0.9, 1.1], "bonds_at_the_saddle": "Mo–N 2.89 Å", "log10_prefactor": 13.3}, {"step": "Mo((CH3)3CN)* → Mo* + (CH3)3CN*", "rev-vdW-DF2": [-0.18, 0.34, 8.3, 8.9, 9.3], "r²SCAN+rVV10": [-0.2, 0.35, 8.1, 8.8, 9.3], "optB88-vdW": [-0.21, 0.31, 8.6, 9.1, 9.6], "RPBE": [0.03, 0.59, 5.6, 6.7, 7.4], "bonds_at_the_saddle": "Mo–C 3.13 Å", "log10_prefactor": 11.9}, {"step": "(CH3)3CN* → CH3C(CH2)(CH3)N* + H*", "times": "2", "rev-vdW-DF2": [0.5, 1.11, 1.9, 3.7, 5.0], "r²SCAN+rVV10": [0.62, 1.22, 0.7, 2.7, 4.1], "optB88-vdW": [0.52, 1.21, 0.8, 2.8, 4.2], "RPBE": [0.68, 1.27, 0.1, 2.3, 3.7], "bonds_at_the_saddle": "C–H 1.68 Å", "log10_prefactor": 13.4}, {"step": "CH3C(CH2)(CH3)N* → CH3C(CH2)CH3* + N*", "times": "2", "rev-vdW-DF2": [-0.34, 0.54, 7.8, 8.8, 9.5], "r²SCAN+rVV10": [0.49, 8.3, 9.2, 9.9], "optB88-vdW": [-0.31, 0.5, 8.3, 9.2, 9.8], "RPBE": [-0.14, 0.57, 7.6, 8.6, 9.3], "bonds_at_the_saddle": "C–N 2.06 Å", "log10_prefactor": 13.6}, {"step": "CH3C(CH2)CH3* → CH3C(CH2)CH3(g)", "times": "2", "rev-vdW-DF2": [1.16, 1.16, 6.4, 8.5, 10.0], "r²SCAN+rVV10": [1.3, 1.3, 4.9, 7.3, 9.0], "optB88-vdW": [1.09, 1.09, 7.2, 9.2, 10.5], "RPBE": [-0.16, 0.0, 13.0, 13.1, 13.1], "log10_prefactor": 18.7}, {"step": "N(CH3)2* → CH3NCH2* + H*", "rev-vdW-DF2": [-0.34, 0.93, 3.3, 4.8, 5.9], "r²SCAN+rVV10": [-0.47, 0.98, 2.8, 4.4, 5.5], "optB88-vdW": [-0.27, 0.94, 3.2, 4.8, 5.8], "RPBE": [0.01, 1.0, 2.5, 4.1, 5.3], "bonds_at_the_saddle": "C–H 1.66 Å", "log10_prefactor": 13.0}, {"step": "CH3NCH2* → CH3NCH2(g)", "times": "2", "rev-vdW-DF2": [2.15, 2.15, -4.0, -0.1, 2.6], "r²SCAN+rVV10": [2.36, 2.36, -6.2, -2.0, 1.0], "optB88-vdW": [2.09, 2.09, -3.3, 0.4, 3.0], "RPBE": [1.02, 1.02, 8.0, 9.8, 11.0], "log10_prefactor": 18.8}, {"step": "2 H* → H2*", "times": "2", "rev-vdW-DF2": [-0.14, 0.15, 11.0, 11.3, 11.5], "r²SCAN+rVV10": [-0.21, 0.1, 11.5, 11.7, 11.8], "optB88-vdW": [-0.1, 0.22, 10.3, 10.7, 11.0], "RPBE": [-0.2, 0.11, 11.4, 11.6, 11.8], "bonds_at_the_saddle": "H–H 1.38 Å", "log10_prefactor": 12.6}, {"step": "H2* → H2(g)", "times": "2", "rev-vdW-DF2": [0.61, 0.61, 8.6, 9.6, 10.3], "r²SCAN+rVV10": [0.69, 0.69, 7.7, 8.9, 9.7], "optB88-vdW": [0.55, 0.55, 9.3, 10.1, 10.7], "RPBE": [0.38, 0.38, 11.1, 11.6, 12.0], "log10_prefactor": 15.0}, {"step": "2 N* → N2*", "rev-vdW-DF2": [1.72, 2.87, -17.5, -12.2, -8.4], "r²SCAN+rVV10": [2.17, 3.35, -22.7, -16.4, -12.1], "optB88-vdW": [1.77, 2.92, -18.1, -12.6, -8.8], "RPBE": [1.21, 2.75, -16.2, -11.1, -7.5], "bonds_at_the_saddle": "N–N 1.88 Å", "log10_prefactor": 13.1}, {"step": "N2* → N2(g)", "rev-vdW-DF2": [1.01, 1.01, 5.2, 6.9, 8.1], "r²SCAN+rVV10": [1.01, 1.01, 5.2, 6.9, 8.1], "optB88-vdW": [1.0, 1.0, 5.3, 7.0, 8.2], "RPBE": [0.56, 0.56, 9.9, 10.8, 11.4], "log10_prefactor": 15.8}, {"step": "Mo* → Mo(s)", "reaction_energy_eV": {"rev-vdW-DF2": -1.89, "r²SCAN+rVV10": -2.04, "optB88-vdW": -1.8, "RPBE": -1.8}}, {"step": "3 Mo(s) + Si* → Mo3Si(s)", "times": "1/3", "reaction_energy_eV": {"rev-vdW-DF2": -0.9, "r²SCAN+rVV10": -1.05, "optB88-vdW": -0.75, "RPBE": -0.99}}, {"step": "5/4 Mo3Si(s) + Si* → 3/4 Mo5Si3(s)", "times": "4/15", "reaction_energy_eV": {"rev-vdW-DF2": -0.4, "r²SCAN+rVV10": -0.45, "optB88-vdW": -0.32, "RPBE": -0.5}}, {"step": "1/7 Mo5Si3(s) + Si* → 5/7 MoSi2(s)", "times": "7/5", "reaction_energy_eV": {"rev-vdW-DF2": -0.23, "r²SCAN+rVV10": -0.28, "optB88-vdW": -0.11, "RPBE": -0.3}}]}, {"dose": "SiH3Cl", "sum": "8/3 SiH3Cl(g) → 2/3 SiCl4(g) + 4 H2(g) + 2 Si*", "steps": [{"step": "SiH3Cl(g) → SiH3Cl*", "times": "8/3", "rev-vdW-DF2": [-1.61, 0.0, 5.0, 5.0, 4.9], "r²SCAN+rVV10": [-1.63, 0.0, 5.0, 5.0, 4.9], "optB88-vdW": [-1.52, 0.0, 5.0, 5.0, 4.9], "RPBE": [-0.71, 0.0, 5.0, 5.0, 4.9]}, {"step": "SiH3Cl* → SiH2Cl* + H*, with no saddle by assumption", "times": "8/3", "note": "Many starts of SiH3Cl* fell apart as they relaxed on the learned potential PET-MAD, so the simulation lets it split and rejoin with no saddle, beside any path that has one. DFT didn't test that.", "reaction_energy_eV": {"rev-vdW-DF2": 0.14, "r²SCAN+rVV10": 0.14, "optB88-vdW": 0.14, "RPBE": 0.02}}, {"step": "SiH2Cl* → SiHCl* + H*", "times": "8/3", "rev-vdW-DF2": [-0.11, 0.24, 10.9, 11.3, 11.5], "r²SCAN+rVV10": [-0.18, 0.23, 10.9, 11.3, 11.6], "optB88-vdW": [-0.06, 0.27, 10.6, 11.0, 11.3], "RPBE": [-0.09, 0.32, 10.1, 10.6, 11.0], "bonds_at_the_saddle": "Si–H 2.83 Å", "log10_prefactor": 13.4}, {"step": "SiHCl* → SiCl* + H*", "times": "8/3", "note": "Its lowest proposed path had no saddle. Any further barrier is the height of a pose on that path over the lowest one.", "rev-vdW-DF2": [0.07, 0.07, 13.0, 13.1, 13.1], "r²SCAN+rVV10": [0.12, 0.12, 12.8, 13.0, 13.1], "optB88-vdW": [0.05, 0.05, 13.0, 13.1, 13.1], "RPBE": [0.07, 0.07, 13.0, 13.1, 13.1], "log10_prefactor": 13.7}, {"step": "SiCl* → Cl* + Si*", "times": "2", "rev-vdW-DF2": [-0.42, 0.04, 11.9, 12.0, 12.0], "r²SCAN+rVV10": [-0.35, 0.18, 10.4, 10.7, 11.0], "optB88-vdW": [-0.45, 0.02, 12.1, 12.1, 12.2], "RPBE": [-0.19, 0.29, 9.3, 9.8, 10.2], "bonds_at_the_saddle": "Si–Cl 2.66 Å", "log10_prefactor": 12.3}, {"step": "SiCl* + Cl* → SiCl2*", "times": "2/3", "rev-vdW-DF2": [0.3, 0.42, 7.6, 8.4, 9.0], "r²SCAN+rVV10": [0.27, 0.44, 7.5, 8.3, 8.9], "optB88-vdW": [0.32, 0.44, 7.5, 8.3, 8.8], "RPBE": [0.35, 0.5, 6.8, 7.7, 8.4], "bonds_at_the_saddle": "Cl–Si 2.73 Å", "log10_prefactor": 12.2}, {"step": "SiCl2* + Cl* → SiCl3*", "times": "2/3", "rev-vdW-DF2": [0.19, 0.24, 10.2, 10.6, 10.9], "r²SCAN+rVV10": [0.36, 0.37, 8.8, 9.5, 10.0], "optB88-vdW": [0.2, 0.2, 10.5, 10.9, 11.2], "RPBE": [0.32, 0.32, 9.3, 10.0, 10.4], "bonds_at_the_saddle": "Si–Cl 2.83 Å", "log10_prefactor": 12.7}, {"step": "SiCl3* + Cl* → SiCl4*", "times": "2/3", "rev-vdW-DF2": [0.46, 0.75, 4.3, 5.7, 6.7], "r²SCAN+rVV10": [0.47, 0.72, 4.6, 5.9, 6.9], "optB88-vdW": [0.45, 0.73, 4.5, 5.9, 6.9], "RPBE": [0.51, 0.75, 4.3, 5.7, 6.7], "bonds_at_the_saddle": "Si–Cl 4.05 Å", "log10_prefactor": 12.3}, {"step": "SiCl4* → SiCl4(g)", "times": "2/3", "rev-vdW-DF2": [1.82, 1.82, -3.1, 0.2, 2.4], "r²SCAN+rVV10": [1.62, 1.62, -0.9, 1.9, 3.9], "optB88-vdW": [1.85, 1.85, -3.3, -0.1, 2.2], "RPBE": [0.37, 0.37, 12.5, 13.0, 13.1], "log10_prefactor": 16.2}, {"step": "2 H* → H2*", "times": "4", "values": "as above"}, {"step": "H2* → H2(g)", "times": "4", "values": "as above"}]}]}, "competing_reactions": {"fastest_steps_of_each_reactant_and_ligand": {"Mo((CH3)3CN)2(N(CH3)2)2*": [{"step": "Mo((CH3)3CN)2(N(CH3)2)2* → Mo((CH3)3CN)2(CH3NCH2)(N(CH3)2)* + H*", "values": "as above"}, {"step": "Mo((CH3)3CN)2(N(CH3)2)2* → Mo((CH3)3CN)2(N(CH3)2)* + N(CH3)2*", "note": "Its top isn't a converged saddle, but is held where a learned potential's was.", "rev-vdW-DF2": [-1.04, 8.3, 9.3, 10.0], "r²SCAN+rVV10": [-1.06, 0.51, 8.5, 9.4, 10.1], "optB88-vdW": [-0.99, 0.56, 7.9, 9.0, 9.7], "RPBE": [-1.5, 0.29, 10.8, 11.3, 11.8], "log10_prefactor": 13.9}, {"step": "Mo((CH3)3CN)2(N(CH3)2)2* → Mo((CH3)3CN)(N(CH3)2)2* + (CH3)3CN*", "rev-vdW-DF2": [-1.88, 0.5, 7.3, 8.2, 8.8], "r²SCAN+rVV10": [-2.14, 0.45, 7.7, 8.5, 9.1], "optB88-vdW": [-1.78, 0.55, 6.7, 7.7, 8.4], "RPBE": [-2.04, 0.56, 6.6, 7.6, 8.3], "bonds_at_the_saddle": "Mo–N 2.98 Å", "log10_prefactor": 12.5}, {"step": "Mo((CH3)3CN)2(N(CH3)2)2* → Mo((CH3)3CN)2(N(CH3)2)2(g)", "rev-vdW-DF2": [3.18, 3.18, -9.4, -3.6, 0.5], "r²SCAN+rVV10": [3.31, 3.31, -10.8, -4.7, -0.4], "optB88-vdW": [3.28, 3.28, -10.4, -4.4, -0.1], "RPBE": [-0.59, 0.0, 13.0, 13.1, 13.1], "log10_prefactor": 24.4}], "SiH3Cl*": [{"step": "SiH3Cl* → SiH2Cl* + H*, with no saddle by assumption", "values": "as above"}, {"step": "SiH3Cl* → SiH2Cl* + H*", "rev-vdW-DF2": [0.14, 0.18, 11.9, 12.1, 12.2], "r²SCAN+rVV10": [0.14, 0.14, 12.5, 12.7, 12.8], "optB88-vdW": [0.14, 0.23, 11.3, 11.6, 11.8], "RPBE": [0.02, 0.11, 12.5, 12.6, 12.7], "bonds_at_the_saddle": "Si–H 2.37 Å", "log10_prefactor": 13.6}, {"step": "SiH3Cl* → SiH3* + Cl*", "rev-vdW-DF2": [-0.11, 0.12, 11.6, 11.8, 11.9], "r²SCAN+rVV10": [-0.1, 0.13, 11.4, 11.6, 11.8], "optB88-vdW": [-0.15, 0.12, 11.6, 11.8, 11.9], "RPBE": [-0.18, 0.13, 11.4, 11.6, 11.8], "bonds_at_the_saddle": "Si–Cl 2.78 Å", "log10_prefactor": 12.8}, {"step": "SiH3Cl* → SiH3Cl(g)", "rev-vdW-DF2": [1.61, 1.61, -0.3, 2.6, 4.6], "r²SCAN+rVV10": [1.63, 1.63, -0.6, 2.4, 4.4], "optB88-vdW": [1.52, 1.52, 0.6, 3.3, 5.2], "RPBE": [0.71, 0.71, 9.3, 10.5, 11.3], "log10_prefactor": 16.7}], "(CH3)3CN*": [{"step": "(CH3)3CN* → CH3C(CH2)(CH3)N* + H*", "values": "as above"}], "N(CH3)2*": [{"step": "N(CH3)2* → CH3NCH2* + H*", "values": "as above"}]}, "the_precursor_alone": {"about": "One dose and purge of the precursor on the clean face at 400 °C, in rev-vdW-DF2's simulation.", "gases_given_off_less_taken_up_per_nm2": {"H2(g)": 6.5, "CH3C(CH2)CH3(g)": 2.5, "HCN(g)": 2.0, "Mo((CH3)3CN)2(N(CH3)2)2(g)": -1.2, "CH3NCH2(g)": 0.49, "N2(g)": 0.044}, "left_on_each_nm2": {"N*": 2.4, "C*": 0.98, "Si*": 0.9, "C2*": 0.5}, "one_of_its_routes": "3/7 MoSi2(s) + Mo((CH3)3CN)2(N(CH3)2)2(g) → 2/7 Mo5Si3(s) + 2 CH3C(CH2)CH3(g) + 2 CH3NCH2(g) + 2 H2(g) + 2 N*", "steps": [{"step": "Mo((CH3)3CN)2(N(CH3)2)2(g) → Mo((CH3)3CN)2(N(CH3)2)2*", "values": "as above"}, {"step": "Mo((CH3)3CN)2(N(CH3)2)2* → Mo((CH3)3CN)2(CH3NCH2)(N(CH3)2)* + H*", "values": "as above"}, {"step": "Mo((CH3)3CN)2(CH3NCH2)(N(CH3)2)* → Mo((CH3)3CN)2(N(CH3)2)* + CH3NCH2*", "values": "as above"}, {"step": "Mo((CH3)3CN)2(N(CH3)2)* → Mo((CH3)3CN)2* + N(CH3)2*", "values": "as above"}, {"step": "Mo((CH3)3CN)2* → Mo((CH3)3CN)* + (CH3)3CN*", "values": "as above"}, {"step": "Mo((CH3)3CN)* → Mo* + (CH3)3CN*", "values": "as above"}, {"step": "(CH3)3CN* → CH3C(CH2)(CH3)N* + H*", "times": "2", "values": "as above"}, {"step": "CH3C(CH2)(CH3)N* → CH3C(CH2)CH3* + N*", "times": "2", "values": "as above"}, {"step": "CH3C(CH2)CH3* → CH3C(CH2)CH3(g)", "times": "2", "values": "as above"}, {"step": "N(CH3)2* → CH3NCH2* + H*", "values": "as above"}, {"step": "CH3NCH2* → CH3NCH2(g)", "times": "2", "values": "as above"}, {"step": "2 H* → H2*", "times": "2", "values": "as above"}, {"step": "H2* → H2(g)", "times": "2", "values": "as above"}, {"step": "Mo* → Mo(s)", "values": "as above"}, {"step": "5/7 MoSi2(s) → 1/7 Mo5Si3(s) + Si*", "times": "3/5", "reaction_energy_eV": {"rev-vdW-DF2": 0.23, "r²SCAN+rVV10": 0.28, "optB88-vdW": 0.11, "RPBE": 0.3}}, {"step": "5/3 Mo(s) + Si* → 1/3 Mo5Si3(s)", "times": "3/5", "reaction_energy_eV": {"rev-vdW-DF2": -0.68, "r²SCAN+rVV10": -0.79, "optB88-vdW": -0.56, "RPBE": -0.77}}]}, "by_thermodynamics": {"about": "Each reactant's most favourable overall reaction by itself or with the film, whatever its rate, among the calculated solids and this network's gases, by rev-vdW-DF2's free energy at 300 °C.", "Mo((CH3)3CN)2(N(CH3)2)2": {"reaction": "13/6 MoSi2(s) + Mo((CH3)3CN)2(N(CH3)2)2(g) → Si3N4(s) + 19/6 MoC(s) + 4/3 SiC(s) + 15/2 CH4(g)", "electronic energy, and free energy at 200, 300 and 400 °C with each gas at 1 bar, in eV": {"rev-vdW-DF2": [-10.04, -14.23, -14.95, -15.66], "r²SCAN+rVV10": [-10.97, -15.16, -15.88, -16.59], "optB88-vdW": [-10.77, -14.96, -15.68, -16.39], "RPBE": [-8.23, -12.43, -13.14, -13.85]}, "agreement": "The functionals agree on the sign at 300 °C, where they differ by up to 2.74 eV, or 18% of its mean size."}, "SiH3Cl": {"reaction": "SiH3Cl(g) → 3/4 Si(s) + 1/4 SiCl4(g) + 3/2 H2(g)", "electronic energy, and free energy at 200, 300 and 400 °C with each gas at 1 bar, in eV": {"rev-vdW-DF2": [-0.21, -0.59, -0.65], "r²SCAN+rVV10": [-0.18, -0.5, -0.56, -0.62], "optB88-vdW": [-0.17, -0.5, -0.56, -0.62], "RPBE": [-0.01, -0.33, -0.39, -0.45]}}}, "decomposition_in_the_gas": {"method": "Single points in Gaussian bases in our DFT code, on PBE0-D3(BJ) structures, for the single steps that a search with the learned potential OrbMol-v2 found likeliest. Saddles have transition-state theory's rates, and bonds that break without one a ceiling, from rejoining at every collision. The rates are for 10 Pa of the vapour in 100 Pa of N2, and are forward ones alone, so less is lost where the products rejoin. Surfaces, chains and routes of several steps aren't counted, and can be far faster. Against 5 measured rates of silanes' and aluminium alkyls' eliminations at high pressure, the rates were off by a mean factor of 18.1 in ωB97M-V, 19.8 in PBE0-D3(BJ) and 86.0 in r²SCAN-D4. As free-energy barriers, in ωB97M-V, 8 differences between them of over 0.2 eV (0.68 on average) were 29% off, and 100% had the right sign. So ωB97M-V missed our pass mark (tenfold, with differences under 50% off and 85% right in sign). No transition metal's rate was checked, nor the slowing at low pressure. These rates aren't in the simulation.", "Mo((CH3)3CN)2(N(CH3)2)2": {"fastest_at_400_°C": "Mo((CH3)3CN)2(N(CH3)2)2 → Mo(CH3C(CH3)N)((CH3)3CN)(N(CH3)2)2 + CH3", "log10 of a ceiling on the calculated channels' forward rate per second at 200, 300 and 400 °C": {"ωB97M-V": [-6.4, -2.9, 0.1], "PBE0-D3(BJ)": [-5.2, -2.0, 0.5], "r²SCAN-D4": [-5.2, -1.6, 1.5], "ωB97M(2)": [-6.3, -3.0, -0.6]}}, "SiH3Cl": {"fastest_at_400_°C": "SiH3Cl → SiHCl + H2", "log10 of the calculated channels' forward rate per second at 200, 300 and 400 °C": {"ωB97M-V": [-16.1, -11.2, -7.7], "PBE0-D3(BJ)": [-14.9, -10.2, -6.9], "r²SCAN-D4": [-14.4, -9.8, -6.6], "ωB97M(2)": [-17.2, -12.1, -8.5], "CCSD(T)": [-16.5, -11.5, -8.0]}}}}, "simulated_growth": {"about": "Simulated every 25 °C. Growth is the metal's atoms a nm² in the last cycle, and counts from 0.15. It's unlimited, as in chemical vapour deposition, if it's over 30 or if a dose of the precursor by itself still deposits over a quarter as much after 200 to 1,900 s of it, on the shared steps, which lack any traps or routes that this cycle's add. That deposit may then still be changing, by tenfold or more. What one reactant deposits otherwise is named at about that share, and etching is a net loss of the metal. Such rates assume an endless supply of gas. Self-limited growth needn't be saturated, since the cycle may clear the residues that stop a reactant by itself. A window is where growth is self-limited, the metal's share of the deposit is within 9 at.% of the film's, the precursor doesn't go on depositing with its residues, and no foreign solid is named. One is named only if it's favoured at the end of every dose (in unlimited growth, of the precursor's), among the elements and the incomplete set of compounds, nearly all binary, that were calculated. The face also has to hold over one atom a nm² of each of its foreign elements, even if only in whole ligands, so a solid may be favoured within a window too. Of several, the one that gains most for each of its atoms is named, though another may be more stable. All four functionals put every checked deposition from a halide, a carbonyl or RuO4 too far uphill, by about half of its enthalpy's mean size, so a lack of growth, or etching, may be false even where they agree.", "doubt": "Any metal from the precursor by itself grows at this compound face's rates, though it would soon cover the face, so such growth may be false. The precursor's carbon has no sink in the model's main runs, so any that stays shuts the face, and limits the growth by assumption. A lack of deposition by the precursor alone, or a window's upper end, is therefore no sign that it's stable. In the other limit, if its carbon can also become graphite with no barrier, which may be too easy, the precursor alone first goes on depositing at 400 °C in rev-vdW-DF2. Only bare C atoms and chains become graphite, so any other fragments can jam the face, and delay that by over 100 K. Near or below the simulated amounts of N*, DFT's layers rebuild the face or react, so their saturation is unsure, and a real face may go on reacting.", "rev-vdW-DF2": {"outcomes": {"50 to 350 °C": "no growth of MoSi2, with solid Si3N4 favoured", "375 to 650 °C": "no growth of MoSi2, with solid SiC favoured"}, "°C": [100, 150, 200, 250, 300, 350, 400], "Mo in a cycle": [0, 0, 0.0055, 0, 0.0056, 0.017, 0.0089], "Si in a cycle": [0.0055, 0.0077, 0.011, 0, 0.011, 0.033, 0.018], "Mo from the precursor alone, with no sink for its carbon": [0, 0.022, 0, 0.005, 0, 0.01, 0.025], "Mo from the precursor alone, if its residues can form solids, and its carbon graphite, with no barrier": [0, 0.018, 0.015, 0.027, 0.0063, 0.028, 0.25], "still_changing_in_the_last_cycle": "150, 350 to 500 and 650 °C", "C left in broken ligands by its first dose": [5.0, 4.9, 5.1, 4.6, 2.4, 1.8, 2.0], "at_400_°C_where_the_cycles_give_no_growth": {"left_on_each_nm2": {"Si*": 16, "C2*": 4.3, "N*": 0.4, "C*": 0.099}, "most_limiting_step": "None was confirmed. Making Mo((CH3)3CN)2(N(CH3)2)2* → Mo((CH3)3CN)2(CH3NCH2)(N(CH3)2)* + H* ten times faster both ways raises the growth a few cycles later from 0.0078 to 0.018, the most of 2 tried that pile up no residue, but that gain fades. Over the last 20 of 200 more cycles the mean growth is 0.0025 with that haste, and 0.0015 without. No other step was followed so long."}}, "r²SCAN+rVV10": {"outcomes": {"50 to 500 °C": "no growth of MoSi2, with solid Si3N4 favoured", "525 to 650 °C": "no growth of MoSi2, with solid SiC favoured"}, "°C": [100, 150, 200, 250, 300, 350, 400], "Mo in a cycle": [0, 0, 0, 0, 0, 0, 0], "Si in a cycle": [0, 0, 0, 0.0071, 0, 0, 0], "Mo from the precursor alone, with no sink for its carbon": [0, 0.0087, 0, 0, 0, 0, 0], "Mo from the precursor alone, if its residues can form solids, and its carbon graphite, with no barrier": [0, 0.0098, 0, 0, 0.0085, 0.005, 0.0052], "still_changing_in_the_last_cycle": "500 to 650 °C", "C left in broken ligands by its first dose": [4.7, 4.5, 4.3, 5.1, 4.3, 2.1, 1.7], "at_400_°C_where_the_cycles_give_no_growth": {"left_on_each_nm2": {"Si*": 16, "N*": 3.5, "C2*": 1.5, "C*": 0.14}, "most_limiting_step": "The face is still slowly filling with C, of which the doses remove less than they bring."}}, "optB88-vdW": {"outcomes": {"50 to 400 °C": "no growth of MoSi2, with solid Si3N4 favoured", "425 to 600 °C": "no growth of MoSi2, with solid SiC favoured", "625 to 650 °C": "no growth of MoSi2, with solid SiC favoured; the precursor by itself deposits more if its residues can form MoC"}, "°C": [100, 150, 200, 250, 300, 350, 400], "Mo in a cycle": [0, 0.014, 0.0082, 0.0058, 0.005, 0.016, 0.017], "Si in a cycle": [0, 0.027, 0.016, 0.011, 0.01, 0.032, 0.035], "Mo from the precursor alone, with no sink for its carbon": [0, 0.0086, 0.023, 0, 0.0084, 0.0091, 0.027], "Mo from the precursor alone, if its residues can form solids, and its carbon graphite, with no barrier": [0, 0.0093, 0.026, 0.013, 0.013, 0.017, 0.17], "still_changing_in_the_last_cycle": "150 to 200, 275 to 325 and 375 to 575 °C", "C left in broken ligands by its first dose": [5.0, 5.0, 5.1, 4.3, 1.6, 2.1, 2.4], "at_400_°C_where_the_cycles_give_no_growth": {"left_on_each_nm2": {"Si*": 15, "C2*": 4.2, "N*": 1.2, "C*": 0.15}, "most_limiting_step": "None was confirmed. Making Mo((CH3)3CN)2(N(CH3)2)2* → Mo((CH3)3CN)2(CH3NCH2)(N(CH3)2)* + H* ten times faster both ways raises the growth a few cycles later from 0.016 to 0.042, the most of 4 tried that pile up no residue, but that gain fades. Over the last 20 of 200 more cycles the mean growth is 0.0038 with that haste, and 0.0045 without. No other step was followed so long."}}, "RPBE": {"outcomes": {"50 to 650 °C": "no growth of MoSi2"}, "°C": [100, 150, 200, 250, 300, 350, 400], "Mo in a cycle": [0, 0, 0, 0, 0, 0, 0], "Si in a cycle": [0, 0, 0, 0, 0, 0, 0], "Mo from the precursor alone, with no sink for its carbon": [0, 0, 0, 0, 0, 0, 0], "Mo from the precursor alone, if its residues can form solids, and its carbon graphite, with no barrier": [0, 0, 0, 0, 0, 0, 0], "C left in broken ligands by its first dose": [0, 0, 0, 0, 0, 0, 0], "at_400_°C_where_the_cycles_give_no_growth": {"left_on_each_nm2": {"Si*": 14}}}, "rev-vdW-DF2, if every adsorbate crowds every other": {"50 °C": "no growth of MoSi2, with solid Si3N4 favoured", "75 °C": "no growth of MoSi2, with solid SiC favoured", "100 °C": "no growth of MoSi2, with solid C favoured", "125 to 200 °C": "no growth of MoSi2, with solid Si3N4 favoured", "225 to 625 °C": "no growth of MoSi2", "650 °C": "no growth of MoSi2; the precursor by itself deposits more if its residues can form MoC"}, "rev-vdW-DF2, if a metal atom can join or leave the film with one halogen, as at a kink": {"50 to 350 °C": "no growth of MoSi2, with solid Si3N4 favoured", "375 to 650 °C": "no growth of MoSi2, with solid SiC favoured"}}, "one_simulated_cycle": {"about": "Cycle 100 of rev-vdW-DF2's simulation at 400 °C, on each nm². Only the largest amounts are given.", "doses": [{"dose": "Mo((CH3)3CN)2(N(CH3)2)2", "gases_given_off_less_taken_up": {"H2(g)": 0.046, "CH3C(CH2)CH3(g)": 0.018, "HCN(g)": 0.014, "Mo((CH3)3CN)2(N(CH3)2)2(g)": -0.0089}, "left_after_its_purge": {"Si*": 16, "C2*": 4.3, "N*": 0.41, "C*": 0.11}, "change_in_solids": {}}, {"dose": "SiH3Cl", "gases_given_off_less_taken_up": {"H2(g)": 0.053, "SiH3Cl(g)": -0.035, "SiCl2(g)": 0.018, "N2(g)": 0.0071}, "left_after_its_purge": {"Si*": 16, "C2*": 4.3, "N*": 0.4, "C*": 0.099}, "change_in_solids": {}}], "atoms_still_piling_up_in_each_cycle": {"C": 0.013}}, "simulated_window_up_to_400_°C": {"rev-vdW-DF2": "none", "r²SCAN+rVV10": "none", "optB88-vdW": "none", "RPBE": "none", "agreement": "No functional has one.", "rev-vdW-DF2, if every adsorbate crowds every other": "none", "rev-vdW-DF2, if a metal atom can join or leave the film with one halogen, as at a kink": "none"}}